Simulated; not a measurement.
{"material": "amorphous Si₀.₈Ta₀.₂O₁.₂₈N₀.₅₅ on GaN", "family": "amorphous insulators on GaN and silicon carbide", "design": {"channel": "GaN", "host": "Si", "guest": "Ta", "share": 0.2, "nitrogen": 0.3}, "what": "one periodic stack of amorphous Si₀.₈Ta₀.₂O₁.₂₈N₀.₅₅ and GaN(0001), with two interfaces", "formula": "Ga120Ta9H18N147O63Si36", "method": "Quenched from the melt with the learned potential PET-MAD, and partly relaxed in r²SCAN with the channel's inner planes held. The barriers use this stack's line-up, HSE06 edges for the channel, and dielectric-dependent PBE0 edges for the vibrating glass. The channel is two mirrored halves, whose backs are capped with hydrogen and face each other across a gap.", "check_against_measurements": {"summary": "Barriers for holes were compared with 18 photoemission values from three groups, mostly of simple oxides on GaN. A change of insulator within one group's values was 0.63 eV off, against 1.03 eV for predicting no change, but among the metal oxides alone it was hardly better than predicting no change. Barriers for electrons failed the same check (1.6 eV off, no better than no change), and oxynitrides, the interface's own dipole and the other properties are unchecked.", "properties": {"barrier for holes": {"bar": "missed, with an error in a change of 0.63 eV, where 0.5 was allowed and predicting no change gives 1.03", "least_change_taken_as_resolved": "0.65 eV"}}, "failed": {"barrier for electrons": "an error in a change of 1.63 eV, against a bar of 0.50 and 1.60 for predicting no change"}}, "known_limit": "Against 12 measured cases on GaN and SiC, ten of this method's conduction edges were within about 0.8 eV, as often high as low. MgO's was about 3 eV too low, and that of an oxide of Al and Ti 1.5 eV too high. So a change in the barrier for electrons between insulators was no better than predicting none.", "caveats": ["By our own rule, a cell is partly crystallised if its cations' strongest Bragg peak is over half a perfect crystal's. Glassy ones have 0.15 to 0.4 of it, and some lie between.", "The hybrid's gaps of these glasses can miss those of real films by about 2 eV either way. Silica's is 9.9 eV against a measured 8.9 (Afanas'ev and Stesmans, 2000), and MgO's barriers on GaN are 2.3 eV for holes and 0.1 for electrons, against a measured 1.2 and 2.8 (Supardan and colleagues, 2019)."], "against_photoemission": "This very pair wasn't compared. In the check's SiO₂ on GaN, the barrier for holes is within 0.1 eV of the median of 2 series of measurements (whose values span 1.2 eV). Nitrogen moves the valence edge, and this design may miss by another amount.", "quench_ps": 13.8, "partly_crystallised": false, "strongest_bragg_peak_of_the_cations": 0.173, "barriers_ev": {"electrons": 1.693, "holes": 1.1}, "r2scan_gap_at_one_k_point_ev": 0.08, "largest_force_left_ev_angstrom": 0.102, "structure_from_learned_potential": {"lattice_angstrom": [[9.567, 5.524, 0.0], [-9.567, 5.524, 0.0], [0.0, 0.0, 48.462]], "sites_fractional": [["Ga", 0.0089, 0.5057, 0.5799], ["Ga", 0.163, 0.8431, 0.5805], ["Ga", 0.0043, 0.0097, 0.5834], ["Ga", 0.1749, 0.3371, 0.5792], ["Ga", 0.3417, 0.676, 0.5761], ["Ga", 0.3425, 0.1638, 0.5848], ["Ga", 0.5047, 0.506, 0.574], ["Ga", 0.6694, 0.8381, 0.5772], ["Ga", 0.5102, 0.002, 0.5781], ["Ga", 0.6769, 0.3456, 0.5777], ["Ga", 0.8218, 0.6653, 0.5803], ["Ga", 0.8355, 0.1709, 0.5723], ["N", 0.171, 0.6766, 0.567], ["N", 0.3406, 0.0032, 0.567], ["N", 0.1771, 0.1676, 0.5685], ["N", 0.3366, 0.5036, 0.5645], ["N", 0.5085, 0.8413, 0.5632], ["N", 0.503, 0.3355, 0.5673], ["N", 0.6655, 0.671, 0.5636], ["N", 0.8391, 0.0067, 0.565], ["N", 0.6722, 0.1786, 0.5641], ["N", 0.843, 0.5088, 0.5666], ["N", 0.9879, 0.8343, 0.567], ["N", 0.0058, 0.3376, 0.5655], ["Ga", 0.1669, 0.669, 0.5259], ["Ga", 0.3339, 0.0006, 0.5264], ["Ga", 0.1681, 0.1654, 0.527], ["Ga", 0.3329, 0.5001, 0.5244], ["Ga", 0.5016, 0.8349, 0.524], ["Ga", 0.4989, 0.3314, 0.5255], ["Ga", 0.6677, 0.6678, 0.5241], ["Ga", 0.8351, 0.9995, 0.5248], ["Ga", 0.666, 0.1676, 0.524], ["Ga", 0.8354, 0.5019, 0.5256], ["Ga", 0.9977, 0.8336, 0.5265], ["Ga", 0.0021, 0.3353, 0.5248], ["N", 0.0, 0.5, 0.5122], ["N", 0.1667, 0.8333, 0.5122], ["N", 0.0, 0.0, 0.5122], ["N", 0.1667, 0.3333, 0.5122], ["N", 0.3333, 0.6667, 0.5122], ["N", 0.3333, 0.1667, 0.5122], ["N", 0.5, 0.5, 0.5122], ["N", 0.6667, 0.8333, 0.5122], ["N", 0.5, 0.0, 0.5122], ["N", 0.6667, 0.3333, 0.5122], ["N", 0.8333, 0.6667, 0.5122], ["N", 0.8333, 0.1667, 0.5122], ["Ga", 0.0, 0.5, 0.4718], ["Ga", 0.1667, 0.8333, 0.4718], ["Ga", 0.0, 0.0, 0.4718], ["Ga", 0.1667, 0.3333, 0.4718], ["Ga", 0.3333, 0.6667, 0.4718], ["Ga", 0.3333, 0.1667, 0.4718], ["Ga", 0.5, 0.5, 0.4718], ["Ga", 0.6667, 0.8333, 0.4718], ["Ga", 0.5, 0.0, 0.4718], ["Ga", 0.6667, 0.3333, 0.4718], ["Ga", 0.8333, 0.6667, 0.4718], ["Ga", 0.8333, 0.1667, 0.4718], ["N", 0.1667, 0.6667, 0.4586], ["N", 0.3333, 1.0, 0.4586], ["N", 0.1667, 0.1667, 0.4586], ["N", 0.3333, 0.5, 0.4586], ["N", 0.5, 0.8333, 0.4586], ["N", 0.5, 0.3333, 0.4586], ["N", 0.6667, 0.6667, 0.4586], ["N", 0.8333, 1.0, 0.4586], ["N", 0.6667, 0.1667, 0.4586], ["N", 0.8333, 0.5, 0.4586], ["N", 0.0, 0.8333, 0.4586], ["N", 1.0, 0.3333, 0.4586], ["Ga", 0.1667, 0.6667, 0.4182], ["Ga", 0.3333, 1.0, 0.4182], ["Ga", 0.1667, 0.1667, 0.4182], ["Ga", 0.3333, 0.5, 0.4182], ["Ga", 0.5, 0.8333, 0.4182], ["Ga", 0.5, 0.3333, 0.4182], ["Ga", 0.6667, 0.6667, 0.4182], ["Ga", 0.8333, 1.0, 0.4182], ["Ga", 0.6667, 0.1667, 0.4182], ["Ga", 0.8333, 0.5, 0.4182], ["Ga", 0.0, 0.8333, 0.4182], ["Ga", 1.0, 0.3333, 0.4182], ["N", 0.0, 0.5, 0.405], ["N", 0.1667, 0.8333, 0.405], ["N", 0.0, 0.0, 0.405], ["N", 0.1667, 0.3333, 0.405], ["N", 0.3333, 0.6667, 0.405], ["N", 0.3333, 0.1667, 0.405], ["N", 0.5, 0.5, 0.405], ["N", 0.6667, 0.8333, 0.405], ["N", 0.5, 0.0, 0.405], ["N", 0.6667, 0.3333, 0.405], ["N", 0.8333, 0.6667, 0.405], ["N", 0.8333, 0.1667, 0.405], ["Ga", 0.0, 0.5, 0.3646], ["Ga", 0.1667, 0.8333, 0.3646], ["Ga", 0.0, 0.0, 0.3646], ["Ga", 0.1667, 0.3333, 0.3646], ["Ga", 0.3333, 0.6667, 0.3646], ["Ga", 0.3333, 0.1667, 0.3646], ["Ga", 0.5, 0.5, 0.3646], ["Ga", 0.6667, 0.8333, 0.3646], ["Ga", 0.5, 0.0, 0.3646], ["Ga", 0.6667, 0.3333, 0.3646], ["Ga", 0.8333, 0.6667, 0.3646], ["Ga", 0.8333, 0.1667, 0.3646], ["N", 0.1667, 0.6667, 0.3514], ["N", 0.3333, 1.0, 0.3514], ["N", 0.1667, 0.1667, 0.3514], ["N", 0.3333, 0.5, 0.3514], ["N", 0.5, 0.8333, 0.3514], ["N", 0.5, 0.3333, 0.3514], ["N", 0.6667, 0.6667, 0.3514], ["N", 0.8333, 1.0, 0.3514], ["N", 0.6667, 0.1667, 0.3514], ["N", 0.8333, 0.5, 0.3514], ["N", 0.0, 0.8333, 0.3514], ["N", 1.0, 0.3333, 0.3514], ["H", 0.3333, 1.0, 0.3303], ["H", 0.1667, 0.1667, 0.3303], ["H", 0.3333, 0.5, 0.3303], ["H", 0.5, 0.8333, 0.3303], ["H", 0.6667, 0.6667, 0.3303], ["H", 0.6667, 0.1667, 0.3303], ["H", 0.8333, 0.5, 0.3303], ["H", 0.0, 0.8333, 0.3303], ["H", 1.0, 0.3333, 0.3303], ["Ga", 0.0025, 0.5022, 0.0016], ["Ga", 0.1634, 0.8387, 0.0022], ["Ga", 0.9994, 0.0064, 0.9992], ["Ga", 0.1629, 0.3294, 0.0061], ["Ga", 0.3315, 0.6755, 0.9989], ["Ga", 0.3314, 0.1697, 0.9956], ["Ga", 0.4988, 0.4996, 0.0057], ["Ga", 0.6683, 0.8346, 0.0014], ["Ga", 0.4975, 0.0031, 0.0021], ["Ga", 0.6736, 0.3369, 0.0003], ["Ga", 0.8322, 0.6648, 0.9987], ["Ga", 0.8276, 0.1617, 0.0025], ["N", 0.1657, 0.6708, 0.0143], ["N", 0.3317, 0.0081, 0.0137], ["N", 0.1697, 0.1672, 0.0138], ["N", 0.3307, 0.5027, 0.0112], ["N", 0.5002, 0.8342, 0.0132], ["N", 0.5023, 0.3332, 0.0113], ["N", 0.6655, 0.6647, 0.0132], ["N", 0.833, 0.0004, 0.0151], ["N", 0.6658, 0.1702, 0.0141], ["N", 0.8356, 0.5011, 0.0136], ["N", 0.9929, 0.8352, 0.0122], ["N", 0.9966, 0.33, 0.0138], ["Ga", 0.1667, 0.6677, 0.0541], ["Ga", 0.3331, 0.0016, 0.0537], ["Ga", 0.1672, 0.1643, 0.0541], ["Ga", 0.3331, 0.5019, 0.0547], ["Ga", 0.5002, 0.8336, 0.0537], ["Ga", 0.4997, 0.3306, 0.0536], ["Ga", 0.6687, 0.6681, 0.0543], ["Ga", 0.834, 0.0001, 0.0545], ["Ga", 0.6665, 0.167, 0.0544], ["Ga", 0.8336, 0.5004, 0.0539], ["Ga", 0.9987, 0.8336, 0.0532], ["Ga", 0.9981, 0.3327, 0.0548], ["N", 0.0, 0.5, 0.0668], ["N", 0.1667, 0.8333, 0.0668], ["N", 0.0, 0.0, 0.0668], ["N", 0.1667, 0.3333, 0.0668], ["N", 0.3333, 0.6667, 0.0668], ["N", 0.3333, 0.1667, 0.0668], ["N", 0.5, 0.5, 0.0668], ["N", 0.6667, 0.8333, 0.0668], ["N", 0.5, 0.0, 0.0668], ["N", 0.6667, 0.3333, 0.0668], ["N", 0.8333, 0.6667, 0.0668], ["N", 0.8333, 0.1667, 0.0668], ["Ga", 0.0, 0.5, 0.1072], ["Ga", 0.1667, 0.8333, 0.1072], ["Ga", 0.0, 0.0, 0.1072], ["Ga", 0.1667, 0.3333, 0.1072], ["Ga", 0.3333, 0.6667, 0.1072], ["Ga", 0.3333, 0.1667, 0.1072], ["Ga", 0.5, 0.5, 0.1072], ["Ga", 0.6667, 0.8333, 0.1072], ["Ga", 0.5, 0.0, 0.1072], ["Ga", 0.6667, 0.3333, 0.1072], ["Ga", 0.8333, 0.6667, 0.1072], ["Ga", 0.8333, 0.1667, 0.1072], ["N", 0.1667, 0.6667, 0.1204], ["N", 0.3333, 1.0, 0.1204], ["N", 0.1667, 0.1667, 0.1204], ["N", 0.3333, 0.5, 0.1204], ["N", 0.5, 0.8333, 0.1204], ["N", 0.5, 0.3333, 0.1204], ["N", 0.6667, 0.6667, 0.1204], ["N", 0.8333, 1.0, 0.1204], ["N", 0.6667, 0.1667, 0.1204], ["N", 0.8333, 0.5, 0.1204], ["N", 0.0, 0.8333, 0.1204], ["N", 1.0, 0.3333, 0.1204], ["Ga", 0.1667, 0.6667, 0.1608], ["Ga", 0.3333, 1.0, 0.1608], ["Ga", 0.1667, 0.1667, 0.1608], ["Ga", 0.3333, 0.5, 0.1608], ["Ga", 0.5, 0.8333, 0.1608], ["Ga", 0.5, 0.3333, 0.1608], ["Ga", 0.6667, 0.6667, 0.1608], ["Ga", 0.8333, 1.0, 0.1608], ["Ga", 0.6667, 0.1667, 0.1608], ["Ga", 0.8333, 0.5, 0.1608], ["Ga", 0.0, 0.8333, 0.1608], ["Ga", 1.0, 0.3333, 0.1608], ["N", 0.0, 0.5, 0.174], ["N", 0.1667, 0.8333, 0.174], ["N", 0.0, 0.0, 0.174], ["N", 0.1667, 0.3333, 0.174], ["N", 0.3333, 0.6667, 0.174], ["N", 0.3333, 0.1667, 0.174], ["N", 0.5, 0.5, 0.174], ["N", 0.6667, 0.8333, 0.174], ["N", 0.5, 0.0, 0.174], ["N", 0.6667, 0.3333, 0.174], ["N", 0.8333, 0.6667, 0.174], ["N", 0.8333, 0.1667, 0.174], ["Ga", 0.0, 0.5, 0.2144], ["Ga", 0.1667, 0.8333, 0.2144], ["Ga", 0.0, 0.0, 0.2144], ["Ga", 0.1667, 0.3333, 0.2144], ["Ga", 0.3333, 0.6667, 0.2144], ["Ga", 0.3333, 0.1667, 0.2144], ["Ga", 0.5, 0.5, 0.2144], ["Ga", 0.6667, 0.8333, 0.2144], ["Ga", 0.5, 0.0, 0.2144], ["Ga", 0.6667, 0.3333, 0.2144], ["Ga", 0.8333, 0.6667, 0.2144], ["Ga", 0.8333, 0.1667, 0.2144], ["N", 0.1667, 0.6667, 0.2276], ["N", 0.3333, 1.0, 0.2276], ["N", 0.1667, 0.1667, 0.2276], ["N", 0.3333, 0.5, 0.2276], ["N", 0.5, 0.8333, 0.2276], ["N", 0.5, 0.3333, 0.2276], ["N", 0.6667, 0.6667, 0.2276], ["N", 0.8333, 1.0, 0.2276], ["N", 0.6667, 0.1667, 0.2276], ["N", 0.8333, 0.5, 0.2276], ["N", 0.0, 0.8333, 0.2276], ["N", 1.0, 0.3333, 0.2276], ["H", 0.3333, 1.0, 0.2486], ["H", 0.1667, 0.1667, 0.2486], ["H", 0.3333, 0.5, 0.2486], ["H", 0.5, 0.8333, 0.2486], ["H", 0.6667, 0.6667, 0.2486], ["H", 0.6667, 0.1667, 0.2486], ["H", 0.8333, 0.5, 0.2486], ["H", 0.0, 0.8333, 0.2486], ["H", 1.0, 0.3333, 0.2486], ["O", 0.9376, 0.8931, 0.7247], ["O", 0.0773, 0.786, 0.6676], ["O", 0.7784, 0.3026, 0.8402], ["N", 0.0485, 0.3209, 0.6595], ["O", 0.7587, 0.6756, 0.7519], ["N", 0.4147, 0.1773, 0.6229], ["Si", 0.3994, 0.5988, 0.7774], ["O", 0.4903, 0.1881, 0.9203], ["N", 0.6097, 0.0017, 0.8361], ["O", 0.3127, 0.045, 0.8732], ["N", 0.7837, 0.7591, 0.8758], ["Ta", 0.3151, 0.4718, 0.9007], ["O", 0.3667, 0.3836, 0.7035], ["O", 0.2876, 0.6524, 0.7801], ["O", 0.2905, 0.0551, 0.8137], ["O", 0.3998, 0.6138, 0.7052], ["O", 0.7345, 0.7213, 0.8046], ["O", 0.0274, 0.2887, 0.8434], ["O", 0.7094, 0.3384, 0.9594], ["Si", 0.1215, 0.9856, 0.8069], ["O", 0.7772, 0.42, 0.7359], ["Si", 0.2965, 0.4651, 0.7196], ["O", 0.0312, 0.497, 0.8759], ["O", 0.7059, 0.5749, 0.612], ["N", 0.2024, 0.1618, 0.6544], ["N", 0.024, 0.8642, 0.8313], ["O", 0.3873, 0.5176, 0.8066], ["N", 0.2698, 0.4863, 0.8602], ["O", 0.1202, 0.6467, 0.9215], ["Ta", 0.6478, 0.149, 0.9396], ["Si", 0.9617, 0.6315, 0.6784], ["O", 0.5064, 0.6445, 0.6543], ["Si", 0.4023, 0.6982, 0.6426], ["N", 0.1059, 0.9866, 0.9134], ["Si", 0.013, 0.378, 0.6893], ["Si", 0.6709, 0.1497, 0.8532], ["O", 0.0404, 0.2138, 0.9076], ["Si", 0.0201, 0.2942, 0.7475], ["O", 0.0291, 0.7377, 0.8809], ["O", 0.7167, 0.8426, 0.9651], ["Si", 0.1247, 0.4542, 0.6348], ["Si", 0.3807, 0.2339, 0.6539], ["N", 0.3277, 0.3105, 0.9095], ["O", 0.5556, 0.2863, 0.8211], ["Si", 0.4455, 0.0631, 0.8941], ["O", 0.8203, 0.6195, 0.9621], ["Si", 0.4383, 0.2982, 0.932], ["N", 0.5331, 0.408, 0.6582], ["Si", 0.1547, 0.5638, 0.9456], ["N", 0.4894, 0.0129, 0.9632], ["Ta", 0.322, 0.8667, 0.9462], ["N", 0.859, 0.2693, 0.7532], ["Si", 0.7165, 0.7607, 0.7737], ["O", 0.7419, 0.9925, 0.6548], ["O", 0.7697, 0.4089, 0.7908], ["O", 0.0249, 0.5292, 0.6834], ["Si", 0.755, 0.2648, 0.725], ["O", 0.8476, 0.5185, 0.9137], ["N", 0.1165, 0.3928, 0.7188], ["O", 0.7972, 0.1123, 0.873], ["O", 0.0727, 0.9417, 0.7743], ["N", 0.0632, 0.1592, 0.7495], ["Si", 0.6008, 0.9938, 0.6468], ["O", 0.0266, 0.4955, 0.6172], ["Si", 0.3841, 0.4668, 0.8388], ["N", 0.9801, 0.0666, 0.622], ["Si", 0.1282, 0.5353, 0.7892], ["Si", 0.1048, 0.4551, 0.8509], ["O", 0.1982, 0.4622, 0.9301], ["O", 0.6886, 0.6689, 0.7011], ["O", 0.4152, 0.7026, 0.6102], ["Si", 0.8585, 0.4219, 0.764], ["O", 0.1772, 0.8697, 0.9644], ["O", 0.8239, 0.2491, 0.9184], ["Si", 0.0008, 0.598, 0.8972], ["O", 0.7895, 0.5434, 0.8362], ["O", 0.7203, 0.8369, 0.6126], ["N", 0.107, 0.3769, 0.7791], ["N", 0.5879, 0.0472, 0.6139], ["Si", 0.5996, 0.6652, 0.8782], ["O", 0.2438, 0.5921, 0.6512], ["Si", 0.8248, 0.9357, 0.6358], ["O", 0.8039, 0.9983, 0.9195], ["Ta", 0.8312, 0.7319, 0.8374], ["O", 0.3755, 0.2747, 0.783], ["O", 0.3909, 0.1511, 0.6822], ["O", 0.7736, 0.1064, 0.9647], ["Ta", 0.0861, 0.9425, 0.6473], ["O", 0.8531, 0.2741, 0.6989], ["O", 0.6898, 0.3405, 0.6199], ["Si", 0.827, 0.7244, 0.7211], ["O", 0.1083, 0.5372, 0.8224], ["Si", 0.8239, 0.9925, 0.9526], ["O", 0.566, 0.1714, 0.8722], ["O", 0.0146, 0.5532, 0.7712], ["Si", 0.3947, 0.2255, 0.8139], ["N", 0.6002, 0.1376, 0.6608], ["O", 0.8708, 0.0209, 0.8304], ["O", 0.537, 0.5461, 0.8534], ["Si", 0.7309, 0.9733, 0.8482], ["O", 0.8218, 0.5482, 0.6587], ["N", 0.3186, 0.2152, 0.9581], ["Si", 0.8743, 0.1504, 0.904], ["O", 0.5541, 0.7197, 0.7702], ["N", 0.3039, 0.6934, 0.9606], ["O", 0.3444, 0.3052, 0.8358], ["Si", 0.0267, 0.1442, 0.8379], ["Si", 0.7232, 0.3887, 0.8224], ["O", 0.3265, 0.909, 0.9085], ["O", 0.4616, 0.8516, 0.6562], ["Si", 0.5283, 0.1458, 0.6904], ["Si", 0.9757, 0.98, 0.7537], ["O", 0.0221, 0.479, 0.965], ["Ta", 0.1189, 0.9455, 0.8765], ["O", 0.914, 0.6585, 0.7085], ["N", 0.5877, 0.1515, 0.7207], ["N", 0.9959, 0.0645, 0.9621], ["Ta", 0.198, 0.2659, 0.7787], ["O", 0.5878, 0.4452, 0.9351], ["O", 0.8234, 0.926, 0.7683], ["N", 0.1871, 0.3611, 0.6171], ["O", 0.5728, 0.031, 0.9097], ["N", 0.1091, 0.1395, 0.8085], ["Si", 0.6888, 0.4764, 0.638], ["Si", 0.1021, 0.2212, 0.6392], ["Ta", 0.5169, 0.5486, 0.6845], ["O", 0.3444, 0.4736, 0.7532], ["N", 0.4922, 0.6281, 0.9043], ["O", 0.8848, 0.8548, 0.6546], ["N", 0.1348, 0.9044, 0.6146], ["Si", 0.5654, 0.1756, 0.6282], ["Si", 0.7513, 0.4903, 0.9415], ["O", 0.0816, 0.0896, 0.8632], ["Ta", 0.1411, 0.1462, 0.932], ["N", 0.6923, 0.8113, 0.8584]]}, "structure_after_r2scan": {"lattice_angstrom": [[9.567, 5.524, 0.0], [-9.567, 5.524, 0.0], [0.0, 0.0, 48.462]], "sites_fractional": [["Ga", 0.007, 0.5013, 0.5801], ["Ga", 0.162, 0.8379, 0.581], ["Ga", 0.0006, 0.0082, 0.5825], ["Ga", 0.1763, 0.3365, 0.58], ["Ga", 0.339, 0.6703, 0.5764], ["Ga", 0.3402, 0.1612, 0.5838], ["Ga", 0.5148, 0.5046, 0.5797], ["Ga", 0.6688, 0.8347, 0.5761], ["Ga", 0.5062, 0.9947, 0.5781], ["Ga", 0.671, 0.3381, 0.578], ["Ga", 0.8287, 0.6681, 0.5757], ["Ga", 0.8364, 0.1687, 0.5731], ["N", 0.1678, 0.6714, 0.5667], ["N", 0.3373, 0.998, 0.567], ["N", 0.1746, 0.1657, 0.5684], ["N", 0.3435, 0.5021, 0.5664], ["N", 0.5054, 0.8347, 0.5632], ["N", 0.5009, 0.331, 0.5668], ["N", 0.6672, 0.6683, 0.5632], ["N", 0.8367, 0.0034, 0.5644], ["N", 0.6711, 0.1734, 0.5646], ["N", 0.8391, 0.5038, 0.5671], ["N", 0.9935, 0.8377, 0.5659], ["N", 0.0062, 0.3354, 0.5654], ["Ga", 0.1666, 0.6683, 0.526], ["Ga", 0.3334, 0.0001, 0.5264], ["Ga", 0.1681, 0.1657, 0.527], ["Ga", 0.3352, 0.4999, 0.5257], ["Ga", 0.5007, 0.834, 0.5241], ["Ga", 0.4984, 0.3321, 0.526], ["Ga", 0.6658, 0.6663, 0.5239], ["Ga", 0.8346, 0.9994, 0.5245], ["Ga", 0.666, 0.1672, 0.5244], ["Ga", 0.8345, 0.5002, 0.5253], ["Ga", 0.9997, 0.835, 0.5256], ["Ga", 0.0022, 0.3348, 0.5249], ["N", 0.0, 0.5, 0.5122], ["N", 0.1667, 0.8333, 0.5122], ["N", 0.0, 0.0, 0.5122], ["N", 0.1667, 0.3333, 0.5122], ["N", 0.3333, 0.6667, 0.5122], ["N", 0.3333, 0.1667, 0.5122], ["N", 0.5, 0.5, 0.5122], ["N", 0.6667, 0.8333, 0.5122], ["N", 0.5, 0.0, 0.5122], ["N", 0.6667, 0.3333, 0.5122], ["N", 0.8333, 0.6667, 0.5122], ["N", 0.8333, 0.1667, 0.5122], ["Ga", 0.0, 0.5, 0.4718], ["Ga", 0.1667, 0.8333, 0.4718], ["Ga", 0.0, 0.0, 0.4718], ["Ga", 0.1667, 0.3333, 0.4718], ["Ga", 0.3333, 0.6667, 0.4718], ["Ga", 0.3333, 0.1667, 0.4718], ["Ga", 0.5, 0.5, 0.4718], ["Ga", 0.6667, 0.8333, 0.4718], ["Ga", 0.5, 0.0, 0.4718], ["Ga", 0.6667, 0.3333, 0.4718], ["Ga", 0.8333, 0.6667, 0.4718], ["Ga", 0.8333, 0.1667, 0.4718], ["N", 0.1667, 0.6667, 0.4586], ["N", 0.3333, 1.0, 0.4586], ["N", 0.1667, 0.1667, 0.4586], ["N", 0.3333, 0.5, 0.4586], ["N", 0.5, 0.8333, 0.4586], ["N", 0.5, 0.3333, 0.4586], ["N", 0.6667, 0.6667, 0.4586], ["N", 0.8333, 1.0, 0.4586], ["N", 0.6667, 0.1667, 0.4586], ["N", 0.8333, 0.5, 0.4586], ["N", 0.0, 0.8333, 0.4586], ["N", 1.0, 0.3333, 0.4586], ["Ga", 0.1667, 0.6667, 0.4182], ["Ga", 0.3333, 1.0, 0.4182], ["Ga", 0.1667, 0.1667, 0.4182], ["Ga", 0.3333, 0.5, 0.4182], ["Ga", 0.5, 0.8333, 0.4182], ["Ga", 0.5, 0.3333, 0.4182], ["Ga", 0.6667, 0.6667, 0.4182], ["Ga", 0.8333, 1.0, 0.4182], ["Ga", 0.6667, 0.1667, 0.4182], ["Ga", 0.8333, 0.5, 0.4182], ["Ga", 0.0, 0.8333, 0.4182], ["Ga", 1.0, 0.3333, 0.4182], ["N", 0.0, 0.5, 0.405], ["N", 0.1667, 0.8333, 0.405], ["N", 0.0, 0.0, 0.405], ["N", 0.1667, 0.3333, 0.405], ["N", 0.3333, 0.6667, 0.405], ["N", 0.3333, 0.1667, 0.405], ["N", 0.5, 0.5, 0.405], ["N", 0.6667, 0.8333, 0.405], ["N", 0.5, 0.0, 0.405], ["N", 0.6667, 0.3333, 0.405], ["N", 0.8333, 0.6667, 0.405], ["N", 0.8333, 0.1667, 0.405], ["Ga", 0.0, 0.5, 0.3646], ["Ga", 0.1667, 0.8333, 0.3646], ["Ga", 0.0, 0.0, 0.3646], ["Ga", 0.1667, 0.3333, 0.3646], ["Ga", 0.3333, 0.6667, 0.3646], ["Ga", 0.3333, 0.1667, 0.3646], ["Ga", 0.5, 0.5, 0.3646], ["Ga", 0.6667, 0.8333, 0.3646], ["Ga", 0.5, 0.0, 0.3646], ["Ga", 0.6667, 0.3333, 0.3646], ["Ga", 0.8333, 0.6667, 0.3646], ["Ga", 0.8333, 0.1667, 0.3646], ["N", 0.1667, 0.6667, 0.3514], ["N", 0.3333, 1.0, 0.3514], ["N", 0.1667, 0.1667, 0.3514], ["N", 0.3333, 0.5, 0.3514], ["N", 0.5, 0.8333, 0.3514], ["N", 0.5, 0.3333, 0.3514], ["N", 0.6667, 0.6667, 0.3514], ["N", 0.8333, 1.0, 0.3514], ["N", 0.6667, 0.1667, 0.3514], ["N", 0.8333, 0.5, 0.3514], ["N", 0.0, 0.8333, 0.3514], ["N", 1.0, 0.3333, 0.3514], ["H", 0.3333, 1.0, 0.3303], ["H", 0.1667, 0.1667, 0.3303], ["H", 0.3333, 0.5, 0.3303], ["H", 0.5, 0.8333, 0.3303], ["H", 0.6667, 0.6667, 0.3303], ["H", 0.6667, 0.1667, 0.3303], ["H", 0.8333, 0.5, 0.3303], ["H", 0.0, 0.8333, 0.3303], ["H", 1.0, 0.3333, 0.3303], ["Ga", 0.0011, 0.4999, 0.0014], ["Ga", 0.1647, 0.8365, 0.0004], ["Ga", 0.998, 0.0043, 0.9999], ["Ga", 0.1648, 0.3312, 0.0055], ["Ga", 0.3307, 0.6692, 0.9987], ["Ga", 0.3327, 0.1715, 0.9959], ["Ga", 0.4976, 0.5018, 0.9932], ["Ga", 0.6656, 0.8265, 0.0024], ["Ga", 0.4951, 0.9983, 0.0033], ["Ga", 0.6675, 0.3326, 0.0012], ["Ga", 0.8251, 0.6586, 0.9981], ["Ga", 0.8264, 0.1591, 0.0022], ["N", 0.1648, 0.6699, 0.0136], ["N", 0.3289, 0.0045, 0.0134], ["N", 0.1681, 0.1659, 0.0135], ["N", 0.3271, 0.5023, 0.0126], ["N", 0.4982, 0.8302, 0.0135], ["N", 0.4999, 0.3303, 0.0114], ["N", 0.6654, 0.6608, 0.0136], ["N", 0.8314, 0.9984, 0.0151], ["N", 0.6653, 0.1667, 0.0141], ["N", 0.8338, 0.4975, 0.0133], ["N", 0.9935, 0.8316, 0.0109], ["N", 0.9943, 0.327, 0.0134], ["Ga", 0.1675, 0.6677, 0.0535], ["Ga", 0.3321, 0.0017, 0.0534], ["Ga", 0.1677, 0.1653, 0.0539], ["Ga", 0.3353, 0.5023, 0.0532], ["Ga", 0.4996, 0.832, 0.0538], ["Ga", 0.4991, 0.3332, 0.0521], ["Ga", 0.6662, 0.6644, 0.0531], ["Ga", 0.8332, 0.9994, 0.0544], ["Ga", 0.6664, 0.1675, 0.0543], ["Ga", 0.833, 0.5002, 0.0536], ["Ga", 0.998, 0.8322, 0.0525], ["Ga", 0.9988, 0.3327, 0.0543], ["N", 0.0, 0.5, 0.0668], ["N", 0.1667, 0.8333, 0.0668], ["N", 0.0, 0.0, 0.0668], ["N", 0.1667, 0.3333, 0.0668], ["N", 0.3333, 0.6667, 0.0668], ["N", 0.3333, 0.1667, 0.0668], ["N", 0.5, 0.5, 0.0668], ["N", 0.6667, 0.8333, 0.0668], ["N", 0.5, 0.0, 0.0668], ["N", 0.6667, 0.3333, 0.0668], ["N", 0.8333, 0.6667, 0.0668], ["N", 0.8333, 0.1667, 0.0668], ["Ga", 0.0, 0.5, 0.1072], ["Ga", 0.1667, 0.8333, 0.1072], ["Ga", 0.0, 0.0, 0.1072], ["Ga", 0.1667, 0.3333, 0.1072], ["Ga", 0.3333, 0.6667, 0.1072], ["Ga", 0.3333, 0.1667, 0.1072], ["Ga", 0.5, 0.5, 0.1072], ["Ga", 0.6667, 0.8333, 0.1072], ["Ga", 0.5, 0.0, 0.1072], ["Ga", 0.6667, 0.3333, 0.1072], ["Ga", 0.8333, 0.6667, 0.1072], ["Ga", 0.8333, 0.1667, 0.1072], ["N", 0.1667, 0.6667, 0.1204], ["N", 0.3333, 1.0, 0.1204], ["N", 0.1667, 0.1667, 0.1204], ["N", 0.3333, 0.5, 0.1204], ["N", 0.5, 0.8333, 0.1204], ["N", 0.5, 0.3333, 0.1204], ["N", 0.6667, 0.6667, 0.1204], ["N", 0.8333, 1.0, 0.1204], ["N", 0.6667, 0.1667, 0.1204], ["N", 0.8333, 0.5, 0.1204], ["N", 0.0, 0.8333, 0.1204], ["N", 1.0, 0.3333, 0.1204], ["Ga", 0.1667, 0.6667, 0.1608], ["Ga", 0.3333, 1.0, 0.1608], ["Ga", 0.1667, 0.1667, 0.1608], ["Ga", 0.3333, 0.5, 0.1608], ["Ga", 0.5, 0.8333, 0.1608], ["Ga", 0.5, 0.3333, 0.1608], ["Ga", 0.6667, 0.6667, 0.1608], ["Ga", 0.8333, 1.0, 0.1608], ["Ga", 0.6667, 0.1667, 0.1608], ["Ga", 0.8333, 0.5, 0.1608], ["Ga", 0.0, 0.8333, 0.1608], ["Ga", 1.0, 0.3333, 0.1608], ["N", 0.0, 0.5, 0.174], ["N", 0.1667, 0.8333, 0.174], ["N", 0.0, 0.0, 0.174], ["N", 0.1667, 0.3333, 0.174], ["N", 0.3333, 0.6667, 0.174], ["N", 0.3333, 0.1667, 0.174], ["N", 0.5, 0.5, 0.174], ["N", 0.6667, 0.8333, 0.174], ["N", 0.5, 0.0, 0.174], ["N", 0.6667, 0.3333, 0.174], ["N", 0.8333, 0.6667, 0.174], ["N", 0.8333, 0.1667, 0.174], ["Ga", 0.0, 0.5, 0.2144], ["Ga", 0.1667, 0.8333, 0.2144], ["Ga", 0.0, 0.0, 0.2144], ["Ga", 0.1667, 0.3333, 0.2144], ["Ga", 0.3333, 0.6667, 0.2144], ["Ga", 0.3333, 0.1667, 0.2144], ["Ga", 0.5, 0.5, 0.2144], ["Ga", 0.6667, 0.8333, 0.2144], ["Ga", 0.5, 0.0, 0.2144], ["Ga", 0.6667, 0.3333, 0.2144], ["Ga", 0.8333, 0.6667, 0.2144], ["Ga", 0.8333, 0.1667, 0.2144], ["N", 0.1667, 0.6667, 0.2276], ["N", 0.3333, 1.0, 0.2276], ["N", 0.1667, 0.1667, 0.2276], ["N", 0.3333, 0.5, 0.2276], ["N", 0.5, 0.8333, 0.2276], ["N", 0.5, 0.3333, 0.2276], ["N", 0.6667, 0.6667, 0.2276], ["N", 0.8333, 1.0, 0.2276], ["N", 0.6667, 0.1667, 0.2276], ["N", 0.8333, 0.5, 0.2276], ["N", 0.0, 0.8333, 0.2276], ["N", 1.0, 0.3333, 0.2276], ["H", 0.3333, 1.0, 0.2486], ["H", 0.1667, 0.1667, 0.2486], ["H", 0.3333, 0.5, 0.2486], ["H", 0.5, 0.8333, 0.2486], ["H", 0.6667, 0.6667, 0.2486], ["H", 0.6667, 0.1667, 0.2486], ["H", 0.8333, 0.5, 0.2486], ["H", 0.0, 0.8333, 0.2486], ["H", 1.0, 0.3333, 0.2486], ["O", 0.9008, 0.8499, 0.7237], ["O", 0.0468, 0.7547, 0.6687], ["O", 0.7445, 0.2378, 0.8365], ["N", 0.0273, 0.2991, 0.6593], ["O", 0.7192, 0.6268, 0.7504], ["N", 0.3937, 0.1584, 0.6226], ["Si", 0.3673, 0.5527, 0.7776], ["O", 0.4774, 0.171, 0.9191], ["N", 0.5746, 0.9369, 0.8376], ["O", 0.3022, 0.0491, 0.8731], ["N", 0.7583, 0.7012, 0.8762], ["Ta", 0.2884, 0.4439, 0.9013], ["O", 0.3304, 0.348, 0.7021], ["O", 0.2521, 0.6025, 0.7797], ["O", 0.2575, 0.0033, 0.8133], ["O", 0.3617, 0.5773, 0.7056], ["O", 0.6974, 0.6587, 0.8036], ["O", 0.0054, 0.2383, 0.8437], ["O", 0.6958, 0.3207, 0.9583], ["Si", 0.0897, 0.9315, 0.8052], ["O", 0.7465, 0.3752, 0.7352], ["Si", 0.2607, 0.4253, 0.7197], ["O", 0.0009, 0.4508, 0.8744], ["O", 0.6371, 0.5356, 0.6112], ["N", 0.1754, 0.1357, 0.654], ["N", 0.9844, 0.8001, 0.8262], ["O", 0.3566, 0.4714, 0.8065], ["N", 0.2424, 0.4461, 0.86], ["O", 0.1262, 0.6035, 0.9169], ["Ta", 0.6338, 0.1332, 0.9399], ["Si", 0.9247, 0.5975, 0.677], ["O", 0.4718, 0.6159, 0.6534], ["Si", 0.3768, 0.6854, 0.6442], ["N", 0.0881, 0.9689, 0.9162], ["Si", 0.9793, 0.3435, 0.6893], ["Si", 0.6418, 0.0912, 0.8522], ["O", 0.0255, 0.1953, 0.9056], ["Si", 0.9859, 0.247, 0.7473], ["O", 0.0228, 0.707, 0.8816], ["O", 0.7108, 0.8365, 0.9659], ["Si", 0.1067, 0.4385, 0.6359], ["Si", 0.3522, 0.2062, 0.654], ["N", 0.315, 0.2917, 0.9082], ["O", 0.5183, 0.2326, 0.8222], ["Si", 0.4205, 0.041, 0.894], ["O", 0.8093, 0.6023, 0.9614], ["Si", 0.4301, 0.2857, 0.9307], ["N", 0.5001, 0.3777, 0.6592], ["Si", 0.1559, 0.5449, 0.9459], ["N", 0.4903, 0.0013, 0.9647], ["Ta", 0.3353, 0.8576, 0.9433], ["N", 0.824, 0.2208, 0.7525], ["Si", 0.6829, 0.7106, 0.7737], ["O", 0.7296, 0.9814, 0.6545], ["O", 0.7235, 0.3511, 0.7893], ["O", 0.981, 0.4892, 0.6817], ["Si", 0.7227, 0.2199, 0.7244], ["O", 0.8464, 0.4945, 0.9142], ["N", 0.0806, 0.3537, 0.7188], ["O", 0.7722, 0.0605, 0.872], ["O", 0.0517, 0.9029, 0.7716], ["N", 0.0284, 0.1128, 0.7486], ["Si", 0.5862, 0.98, 0.6472], ["O", 0.0116, 0.48, 0.6173], ["Si", 0.3521, 0.4195, 0.8389], ["N", 0.9605, 0.0557, 0.6199], ["Si", 0.0939, 0.484, 0.789], ["Si", 0.0765, 0.4055, 0.8504], ["O", 0.1936, 0.4265, 0.9362], ["O", 0.6532, 0.6406, 0.6998], ["O", 0.3798, 0.7081, 0.6121], ["Si", 0.8219, 0.3716, 0.7638], ["O", 0.1954, 0.8641, 0.9624], ["O", 0.7888, 0.2069, 0.9138], ["Si", 0.993, 0.5628, 0.8964], ["O", 0.7587, 0.4831, 0.8359], ["O", 0.6964, 0.824, 0.6124], ["N", 0.0739, 0.3262, 0.7788], ["N", 0.5721, 0.0329, 0.6143], ["Si", 0.5752, 0.6159, 0.8774], ["O", 0.2191, 0.5768, 0.6533], ["Si", 0.8084, 0.9237, 0.6345], ["O", 0.7949, 0.9747, 0.92], ["Ta", 0.8003, 0.6732, 0.8361], ["O", 0.3418, 0.2249, 0.783], ["O", 0.3577, 0.1127, 0.6811], ["O", 0.7719, 0.1035, 0.9636], ["Ta", 0.065, 0.914, 0.6482], ["O", 0.8203, 0.2319, 0.698], ["O", 0.6671, 0.3242, 0.6197], ["Si", 0.7877, 0.6831, 0.7201], ["O", 0.074, 0.4837, 0.822], ["Si", 0.8181, 0.9839, 0.9531], ["O", 0.5518, 0.1248, 0.8728], ["O", 0.9772, 0.5008, 0.7717], ["Si", 0.3585, 0.1743, 0.8141], ["N", 0.5794, 0.1214, 0.6609], ["O", 0.8408, 0.9763, 0.8285], ["O", 0.5055, 0.4929, 0.8534], ["Si", 0.7049, 0.9179, 0.8477], ["O", 0.7918, 0.534, 0.655], ["N", 0.3116, 0.2018, 0.957], ["Si", 0.857, 0.1174, 0.902], ["O", 0.5217, 0.6755, 0.7703], ["N", 0.3047, 0.6834, 0.9593], ["O", 0.3065, 0.2566, 0.8351], ["Si", 0.9977, 0.0901, 0.8377], ["Si", 0.6866, 0.3299, 0.8215], ["O", 0.2803, 0.8884, 0.9059], ["O", 0.4509, 0.8383, 0.6588], ["Si", 0.497, 0.113, 0.6903], ["Si", 0.9443, 0.9346, 0.7531], ["O", 0.0191, 0.4805, 0.9645], ["Ta", 0.1139, 0.915, 0.8819], ["O", 0.8678, 0.6117, 0.7069], ["N", 0.554, 0.1078, 0.7202], ["N", 0.9905, 0.0608, 0.9626], ["Ta", 0.1637, 0.2143, 0.7785], ["O", 0.5843, 0.4291, 0.9303], ["O", 0.7948, 0.8755, 0.7692], ["N", 0.1745, 0.3491, 0.6181], ["O", 0.518, 0.9816, 0.9143], ["N", 0.0775, 0.0859, 0.8078], ["Si", 0.6478, 0.4508, 0.6375], ["Si", 0.0824, 0.2032, 0.6388], ["Ta", 0.4792, 0.5203, 0.6842], ["O", 0.3134, 0.4309, 0.7526], ["N", 0.4656, 0.5973, 0.9022], ["O", 0.8661, 0.8383, 0.6525], ["N", 0.1159, 0.8761, 0.6158], ["Si", 0.5452, 0.1584, 0.6284], ["Si", 0.7434, 0.4745, 0.9406], ["O", 0.043, 0.0232, 0.8627], ["Ta", 0.1316, 0.1365, 0.9328], ["N", 0.6776, 0.7578, 0.8571]]}, "definitions": "The barrier for holes is the channel's valence edge less the insulator's, and that for electrons is the insulator's conduction edge less the channel's. By our own rule, the glass's valence edge passes over one filled level for every 20 anions, which in oxides usually puts it 0.2 to 0.7 eV under the highest, and with nitrogen can put it further. Its conduction edge passes over up to as many empty levels that are spread over fewer than ten atoms.", "run_times": ["r²SCAN and HSE06 on the channel's crystal (4 atoms): 11 s on 16 vCPUs (Intel Xeon).", "melt, quench and vibrations of the glass with PET-MAD, 6 runs (113 atoms): 2,374 to 2,473 s each on 4 vCPUs (AMD EPYC).", "r²SCAN relaxation of the glass in the DFT code, 6 runs (113 atoms): 120 to 765 s each on 16 vCPUs (AMD EPYC, Intel Xeon).", "levels of the glass in the DFT code, once with HSE06 and twice with dielectric-dependent PBE0, 6 runs (113 atoms): 198 to 462 s each on 16 vCPUs (AMD EPYC, Intel Xeon).", "melt and quench of the insulator on the channel with PET-MAD, 10 runs (303 atoms): 1,534 to 1,923 s each on 16 vCPUs (AMD EPYC, Intel Xeon).", "r²SCAN relaxation of the stack in the DFT code, 10 runs (393 atoms): 356 to 1,031 s each on 16 vCPUs (AMD EPYC, Intel Xeon)."]}